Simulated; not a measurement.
{"formula": "KFe(SeO4)2", "space_group": "C2/m", "property": "magnetic ground state among collinear orders", "method": {"name": "r²SCAN+U (U = 2.5 eV on Fe)", "program": "dft", "known_error": "On oxides and halides with a U in our tests, it told rightly whether a magnet has a net moment or is an antiferromagnet in 158 of 184, missed measured ordered moments by 0.3 μB on average, and gave an order to 10 of 11 that really have none. Its competing phases and elements may have used any of our builds. Put on one zero, their energies agreed within 0.13 meV per atom in nine of ten, but about one magnetic run in fifty ended in another state."}, "notes": ["The moments are spins alone, and a site's is that within a sphere whose radius is about 0.4 of its atom's shortest bond.", "A label such as O1 counts that element's sites, in the structure's order.", "In our tests on oxides, the gap in r²SCAN with a U missed measured ones by 0.5 eV on average, and was about as often too wide as too narrow."], "caution": "Some of these results are doubtful; see the notes after them.", "structure": {"cell": {"a": 8.351, "b": 5.448, "c": 7.949, "beta": 95.47}, "sites": [["K", "2a", 0, 0, 0], ["Fe", "2c", 0, 0, 0.5], ["Se", "4i", 0.3749, 0, 0.7025], ["O", "4i", 0.2367, 0, 0.5399], ["O", "4i", 0.3099, 0, 0.8872], ["O", "8j", 0.0097, 0.2545, 0.3153]], "relaxed_in": "r²SCAN+U (U = 2.5 eV on Fe)", "starting_structure": "a calculated one, made by putting other elements into a structure from the Materials Project or the Crystallography Open Database and relaxing it with the learned potential PET-OMat"}, "values": {"magnetic_order": "antiferromagnetic", "kind_of_order_is_decided_in_this_method": true, "net_moment_μB_per_formula_unit": 0.0, "site_moments_μB": {"Fe": [4.03, -4.03], "O1": [0.07, -0.07], "O3": [0.06, -0.06]}, "list_of_orders": [{"order": "the ground state's order (spins opposed in half of the Fe–Fe pairs at 4.99 Å and none at 7.95 Å)", "energy_meV_per_magnetic_atom": -8.7}, {"order": "spins opposed in half of the Fe–Fe pairs at 4.99 Å and all at 7.95 Å", "energy_meV_per_magnetic_atom": -8.7}, {"order": "spins opposed in all of the Fe–Fe pairs at 4.99 Å and none at 7.95 Å", "energy_meV_per_magnetic_atom": -0.2}, {"order": "spins opposed in all of the Fe–Fe pairs at 4.99 Å and all at 7.95 Å", "energy_meV_per_magnetic_atom": -0.2}, {"order": "parallel spins", "energy_meV_per_magnetic_atom": 0}]}, "ground_state": {"method": "r²SCAN+U", "program": "dft", "energy_above_hull_meV_per_atom": 0}, "notes_on_the_results": {"notes": ["By their coarse meshes of k-points, the list's energies can be several meV off.", "Spins are opposed in half of the Fe–Fe pairs at 4.99 Å and in all at 5.45 Å. The spins form alternating (110) layers, 4.6 Å apart.", "This is the lowest state found from seven collinear starts. The list's distances and energies, per Fe, are from rougher runs with fewer k-points, on the structure relaxed from parallel spins. With the full k-points, and relaxed only where that promised a gain, this state lies 8.7 meV per Fe below parallel spins. Relaxing this order promised next to no gain, so its structure is the one to which the parallel start relaxed. The list leaves out further states, from 0.0 up."]}}